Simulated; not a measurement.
{"formula": "CaFeSi4O10", "space_group": "P4/ncc", "property": "Bader charges", "method": {"name": "r²SCAN+U (U = 2.5 eV on Fe), with Bader's analysis of the density", "program": "our DFT code", "known_error": "In our tests on over 100 crystals, our DFT code's and VASP's mean charges of an element differed by 0.01 e in the median, and by about 0.3 e at most, in perchlorates, where our DFT code's match a calculation with all the electrons."}, "notes": ["Sites are numbered by element in the order of the structure's list, and are given only where an element's atoms differ by 0.05 e or more.", "A Bader charge is not an oxidation state: in a salt it's usually smaller, and in an alloy it also counts how the atoms share the space.", "Our own script averages the atoms' charges, and gives any maximum of the density on a bond between two like atoms of a non-metal or metalloid to those atoms.", "The remaining notes are on the crystal's structure and ground state.", "In our tests on oxides, the gap in r²SCAN with a U missed measured ones by 0.5 eV on average, and was about as often too wide as too narrow.", "r²SCAN+U can choose the wrong magnetic order, or give one to a crystal that really has none."], "caution": "The crystal's structure or ground state is in some doubt; see the notes after the results.", "structure": {"origin_choice": 2, "cell": {"a": 7.393, "c": 15.164}, "sites": [["Ca", "4b", 0.75, 0.25, 0], ["Fe", "4c", 0.25, 0.25, 0.0787], ["Si", "16g", 0.002, 0.0787, 0.3524], ["O", "8f", 0.5437, 0.4563, 0.25], ["O", "16g", -0.0002, 0.6454, 0.4185], ["O", "16g", 0.0005, 0.2038, 0.8726]], "relaxed_in": "r²SCAN+U (U = 2.5 eV on Fe)", "starting_structure": "a calculated one from the Materials Project"}, "values": {"mean_charges_e": {"Ca": 1.66, "Fe": 1.47, "Si": 3.35, "O": -1.65}, "charges_of_unlike_sites_e": {"O1": -1.7, "O2": -1.58, "O3": -1.7}, "mean_basin_volumes_Å3": {"Ca": 12.1, "Fe": 14.7, "Si": 2.7, "O": 16.9}}, "ground_state": {"method": "r²SCAN+U", "program": "our DFT code", "energy_above_hull_meV_per_atom": 15, "magnetic_order": "ferromagnetic", "kind_of_order_is_decided_in_this_method": false}, "notes_on_the_results": {"notes": ["The remaining notes are on the crystal's structure and ground state.", "The magnetic order is undecided, since the lowest states are too close to rank with confidence.", "The gap depends on the order: in r²SCAN+U and on the same k-points, another state, with opposed spins and no net moment, has a gap that is 0.15 eV wider."]}, "run_times": {"this_property": ["Our DFT code, r²SCAN+U single point with Bader charges (64 atoms, 75 k-points, spin-polarised): 1.7 min on 16 vCPUs (AMD EPYC)."]}}